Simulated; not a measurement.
{"formula": "LaScO3", "space_group": "Pnma", "property": "Bader charges", "method": {"name": "r²SCAN, with Bader's analysis of the density", "program": "our DFT code", "known_error": "In our tests on over 100 crystals, our DFT code's and VASP's mean charges of an element differed by 0.01 e in the median, and by about 0.3 e at most, in perchlorates, where our DFT code's match a calculation with all the electrons."}, "notes": ["A Bader charge is not an oxidation state: in a salt it's usually smaller, and in an alloy it also counts how the atoms share the space.", "Our own script averages the atoms' charges, and gives any maximum of the density on a bond between two like atoms of a non-metal or metalloid to those atoms.", "The remaining notes are on the crystal's structure and ground state.", "The gap in r²SCAN is typically 20 to 30% too narrow, by our tests."], "values": {"mean_charges_e": {"La": 2.13, "Sc": 2.07, "O": -1.4}, "mean_basin_volumes_Å3": {"La": 18.1, "Sc": 8.1, "O": 13.5}}, "structure": {"cell": {"a": 5.795, "b": 8.097, "c": 5.678}, "sites": [["La", "4c", 0.0439, 0.25, 0.4891], ["Sc", "4a", 0, 0, 0], ["O", "4c", 0.4678, 0.25, 0.5979], ["O", "8d", 0.2041, 0.5521, 0.7042]], "relaxed_in": "r²SCAN", "starting_structure": "a measured one from the Crystallography Open Database"}, "ground_state": {"method": "r²SCAN", "program": "our DFT code", "energy_above_hull_meV_per_atom": 0, "magnetic_order": "none"}, "run_times": {"this_property": ["Our DFT code, r²SCAN single point with Bader charges (20 atoms, 150 k-points): 33 s on 4 vCPUs (Intel Xeon)."]}}